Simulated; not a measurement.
{"material": "amorphous Nb₀.₈Ba₀.₂O₂.₂ on monolayer WS₂", "family": "amorphous insulators on monolayer channels", "design": {"channel": "WS2", "host": "Nb", "guest": "Ba", "share": 0.2, "nitrogen": 0}, "what": "one cell of amorphous Nb₀.₈Ba₀.₂O₂.₂", "formula": "Ba6Nb24O66", "method": "Quenched from the melt with the learned potential PET-MAD, which also gave the vibrations, and relaxed with its cell in r²SCAN (our DFT code). The gap with vibrations is from one snapshot, so its difference from the gap at rest is noisy. A gap is at Γ. It passes over one filled level for every 20 anions, and up to as many empty ones that are spread over fewer than ten atoms. Our DFT code is version 0.2.0, and VASP is version 6.6.1, in our patched build r10. PET-MAD gives forces in two ways, as the gradient of its energy and by a quicker direct prediction, which needn't agree with it. This cell was quenched with the gradient, and the glasses in the method's own check against measurements with the direct forces. The optical permittivity is from r²SCAN in VASP.", "check_against_measurements": {"summary": "This method failed its check, against 20 barriers for holes by photoemission on MoS₂ and WS₂ of one or more layers. A change of insulator was 1.31 eV off (root mean square), where 0.5 was allowed and predicting no change gives 1.28. The values were 1.0 eV off, and the worst, one each of TiO₂ and ZnO, 2.5 eV. Three changes of channel on silica were 0.95 eV off, against 0.57. Six conduction edges by internal photoemission were from 0.4 eV too low to 1.4 eV too high. These figures are from before hydrogen was tethered to the anions in the melt. The channel's gap, which the barrier for electrons subtracts, is unchecked, as are the density, the permittivity and the bonds.", "properties": {}}, "caveats": ["By our own rule, a cell is partly crystallised if its cations' strongest Bragg peak is over half a perfect crystal's. Glassy ones have 0.15 to 0.4 of it, and some lie between.", "The hybrid's gaps of these glasses can miss those of real films by about 2 eV either way. Silica's is 9.9 eV against a measured 8.9 (Afanas'ev and Stesmans, 2000)."], "quench_ps": 14.4, "partly_crystallised": false, "density_g_cm3": 4.045, "optical_permittivity_zz": 3.552, "gap_ev": {"r2scan": 3.661, "hse06": 4.705, "dielectric_dependent_pbe0": 5.764, "dielectric_dependent_pbe0_with_vibrations": 5.246}, "cations": {"Ba": {"anions_around": 6.167, "median_bond_angstrom": 2.708}, "Nb": {"anions_around": 5.25, "median_bond_angstrom": 1.939}}, "largest_force_left_ev_angstrom": 0.045, "structure_from_learned_potential": {"lattice_angstrom": [[11.929, 0.0, 0.0], [0.0, 11.929, 0.0], [0.0, 0.0, 11.929]], "sites_fractional": [["Ba", 0.128, 0.0377, 0.8825], ["O", 0.981, 0.8379, 0.5115], ["O", 0.2053, 0.8459, 0.836], ["O", 0.5014, 0.4363, 0.1383], ["Nb", 0.2754, 0.2885, 0.6751], ["Nb", 0.1163, 0.9186, 0.229], ["Nb", 0.773, 0.7638, 0.086], ["Nb", 0.9286, 0.8103, 0.3742], ["O", 0.7358, 0.445, 0.1985], ["O", 0.6471, 0.2624, 0.7511], ["O", 0.558, 0.3446, 0.5344], ["Nb", 0.8107, 0.0351, 0.2566], ["O", 0.5612, 0.0497, 0.9964], ["O", 0.9881, 0.3392, 0.1905], ["O", 0.6565, 0.0779, 0.2328], ["Nb", 0.5558, 0.9996, 0.8377], ["Nb", 0.1432, 0.4054, 0.2158], ["O", 0.4202, 0.2293, 0.6804], ["Ba", 0.0778, 0.7545, 0.683], ["O", 0.4211, 0.1023, 0.1878], ["O", 0.0656, 0.5893, 0.5258], ["O", 0.9417, 0.9306, 0.2494], ["O", 0.3011, 0.0095, 0.488], ["O", 0.7366, 0.8745, 0.1859], ["O", 0.3961, 0.5237, 0.9675], ["Ba", 0.0924, 0.4054, 0.874], ["O", 0.2141, 0.4401, 0.0723], ["O", 0.9073, 0.6966, 0.1185], ["Nb", 0.1378, 0.0481, 0.5281], ["Nb", 0.5687, 0.2092, 0.6032], ["Ba", 0.8984, 0.4839, 0.3447], ["O", 0.2006, 0.2257, 0.7897], ["O", 0.7422, 0.4939, 0.7055], ["O", 0.0603, 0.5468, 0.2023], ["Nb", 0.0286, 0.1928, 0.1306], ["Nb", 0.4388, 0.974, 0.5525], ["O", 0.0665, 0.7734, 0.2972], ["Nb", 0.4479, 0.4814, 0.5243], ["O", 0.6209, 0.6966, 0.584], ["O", 0.3313, 0.3666, 0.5125], ["Nb", 0.3539, 0.5173, 0.1269], ["O", 0.0454, 0.2216, 0.9859], ["O", 0.9532, 0.91, 0.809], ["O", 0.0656, 0.6167, 0.9547], ["O", 0.4403, 0.6478, 0.1882], ["O", 0.6627, 0.6462, 0.0936], ["Nb", 0.661, 0.6349, 0.7118], ["O", 0.1227, 0.0026, 0.367], ["O", 0.3282, 0.4252, 0.7649], ["O", 0.2472, 0.6552, 0.1196], ["O", 0.3099, 0.5774, 0.5246], ["O", 0.3806, 0.7987, 0.9847], ["Nb", 0.3532, 0.8431, 0.8199], ["O", 0.2715, 0.874, 0.2194], ["Nb", 0.6417, 0.4868, 0.094], ["Nb", 0.1769, 0.4889, 0.5124], ["O", 0.7792, 0.8285, 0.9504], ["O", 0.7207, 0.1496, 0.5651], ["O", 0.5103, 0.8905, 0.4549], ["O", 0.5077, 0.5228, 0.6677], ["O", 0.8794, 0.3335, 0.8245], ["O", 0.7828, 0.7306, 0.7523], ["O", 0.8396, 0.1326, 0.3696], ["O", 0.8352, 0.6881, 0.3668], ["O", 0.3041, 0.4445, 0.2592], ["Nb", 0.0749, 0.6724, 0.0925], ["O", 0.5509, 0.8515, 0.8264], ["Nb", 0.7385, 0.3726, 0.8093], ["Ba", 0.3337, 0.2079, 0.355], ["Nb", 0.5366, 0.0209, 0.1478], ["O", 0.3351, 0.6719, 0.7804], ["Nb", 0.826, 0.0434, 0.5215], ["O", 0.0971, 0.8275, 0.0828], ["O", 0.386, 0.9954, 0.8569], ["O", 0.3812, 0.8699, 0.6632], ["Nb", 0.4164, 0.5487, 0.8122], ["O", 0.143, 0.9665, 0.6518], ["O", 0.8827, 0.1198, 0.1439], ["Nb", 0.3665, 0.7787, 0.1342], ["O", 0.1038, 0.0452, 0.1307], ["O", 0.9731, 0.0853, 0.5472], ["O", 0.4964, 0.1242, 0.491], ["O", 0.4976, 0.8687, 0.1784], ["O", 0.5672, 0.6158, 0.8406], ["O", 0.5197, 0.5365, 0.4077], ["Ba", 0.6108, 0.732, 0.3635], ["O", 0.797, 0.9293, 0.403], ["O", 0.1715, 0.2449, 0.2039], ["Nb", 0.8073, 0.889, 0.7902], ["O", 0.5388, 0.0435, 0.6829], ["O", 0.1212, 0.4106, 0.3813], ["O", 0.1955, 0.191, 0.5572], ["O", 0.1498, 0.407, 0.6435], ["O", 0.7939, 0.9374, 0.6354], ["O", 0.685, 0.4188, 0.9555], ["O", 0.7189, 0.0138, 0.8353]]}, "structure_after_r2scan": {"lattice_angstrom": [[11.793, -0.57, -0.065], [-0.57, 12.034, -0.378], [-0.065, -0.378, 11.927]], "sites_fractional": [["Ba", 0.1578, 0.0336, 0.8945], ["O", 0.0079, 0.863, 0.5021], ["O", 0.1975, 0.8198, 0.8318], ["O", 0.4762, 0.4489, 0.1575], ["Nb", 0.279, 0.2767, 0.6761], ["Nb", 0.1191, 0.9322, 0.2175], ["Nb", 0.7671, 0.7634, 0.0823], ["Nb", 0.9393, 0.8131, 0.3653], ["O", 0.7118, 0.4384, 0.1482], ["O", 0.6545, 0.2514, 0.7336], ["O", 0.5635, 0.3254, 0.5233], ["Nb", 0.8161, 0.0236, 0.2572], ["O", 0.5574, 0.0842, 0.984], ["O", 0.9828, 0.3343, 0.1917], ["O", 0.6769, 0.0863, 0.2221], ["Nb", 0.55, 0.0071, 0.8307], ["Nb", 0.137, 0.4228, 0.2331], ["O", 0.4229, 0.222, 0.6742], ["Ba", 0.0343, 0.7589, 0.6921], ["O", 0.4396, 0.145, 0.1904], ["O", 0.104, 0.5921, 0.5746], ["O", 0.9422, 0.9199, 0.2382], ["O", 0.274, 0.9624, 0.4943], ["O", 0.7293, 0.8628, 0.1949], ["O", 0.4308, 0.5391, 0.9806], ["Ba", 0.0907, 0.3983, 0.8738], ["O", 0.2151, 0.4469, 0.0798], ["O", 0.8956, 0.6943, 0.1142], ["Nb", 0.1245, 0.0186, 0.5402], ["Nb", 0.5648, 0.1938, 0.5905], ["Ba", 0.8597, 0.4711, 0.3065], ["O", 0.2067, 0.222, 0.7944], ["O", 0.7623, 0.4988, 0.7082], ["O", 0.0497, 0.5471, 0.2016], ["Nb", 0.0344, 0.1954, 0.1295], ["Nb", 0.4208, 0.9484, 0.5468], ["O", 0.0694, 0.7769, 0.2858], ["Nb", 0.4652, 0.4643, 0.5262], ["O", 0.6403, 0.6828, 0.5768], ["O", 0.3343, 0.3543, 0.5093], ["Nb", 0.3459, 0.5382, 0.1365], ["O", 0.0531, 0.2173, 0.9857], ["O", 0.9496, 0.9442, 0.8263], ["O", 0.0546, 0.6046, 0.961], ["O", 0.4412, 0.6816, 0.1922], ["O", 0.65, 0.6439, 0.0841], ["Nb", 0.6816, 0.6327, 0.7056], ["O", 0.1218, 0.0133, 0.3585], ["O", 0.347, 0.4184, 0.7717], ["O", 0.2408, 0.6691, 0.1198], ["O", 0.3413, 0.5644, 0.5386], ["O", 0.376, 0.8024, 0.9836], ["Nb", 0.3475, 0.8257, 0.8156], ["O", 0.2742, 0.8986, 0.2137], ["Nb", 0.602, 0.4875, 0.069], ["Nb", 0.1932, 0.4869, 0.5324], ["O", 0.7742, 0.8383, 0.9546], ["O", 0.7118, 0.1325, 0.5479], ["O", 0.4877, 0.8633, 0.4481], ["O", 0.5317, 0.5073, 0.6746], ["O", 0.8618, 0.3532, 0.8572], ["O", 0.8039, 0.745, 0.7482], ["O", 0.858, 0.1206, 0.3742], ["O", 0.8466, 0.6842, 0.3694], ["O", 0.2901, 0.5003, 0.2766], ["Nb", 0.0674, 0.6735, 0.096], ["O", 0.546, 0.8594, 0.8256], ["Nb", 0.7282, 0.3784, 0.8038], ["Ba", 0.3121, 0.179, 0.3583], ["Nb", 0.5417, 0.06, 0.1358], ["O", 0.3549, 0.6569, 0.7909], ["Nb", 0.8245, 0.0347, 0.5263], ["O", 0.0926, 0.8281, 0.0756], ["O", 0.3801, 0.9856, 0.8549], ["O", 0.3713, 0.8474, 0.6607], ["Nb", 0.4412, 0.5462, 0.8214], ["O", 0.1357, 0.9661, 0.6748], ["O", 0.8956, 0.1005, 0.1436], ["Nb", 0.3674, 0.7992, 0.1334], ["O", 0.1202, 0.0584, 0.13], ["O", 0.9732, 0.0849, 0.5624], ["O", 0.4754, 0.0977, 0.4842], ["O", 0.4961, 0.9109, 0.1621], ["O", 0.5914, 0.6396, 0.8347], ["O", 0.5371, 0.5145, 0.4077], ["Ba", 0.6112, 0.7229, 0.3662], ["O", 0.8023, 0.9181, 0.4026], ["O", 0.173, 0.269, 0.2137], ["Nb", 0.8038, 0.9062, 0.8032], ["O", 0.5283, 0.0341, 0.6748], ["O", 0.1127, 0.4287, 0.393], ["O", 0.2018, 0.1646, 0.5618], ["O", 0.1603, 0.3889, 0.647], ["O", 0.7915, 0.9387, 0.6418], ["O", 0.6259, 0.4217, 0.9205], ["O", 0.7172, 0.0271, 0.8399]]}, "run_times": ["r²SCAN and HSE06 on the channel in our DFT code, 2 runs (3 to 12 atoms): 22 to 28 s each on 16 vCPUs (AMD EPYC, Intel Xeon).", "melt and quench of the film with PET-MAD, 16 runs (124 atoms): 1,020 to 2,087 s each on 4 vCPUs (AMD EPYC, Intel Xeon).", "relaxation of the sheet on the film with PET-MAD and D3, 16 runs (160 atoms): 394 to 878 s each on 4 vCPUs (AMD EPYC).", "r²SCAN+rVV10 relaxation of the stack in our DFT code, 16 runs (160 atoms): 66 to 257 s each on 16 vCPUs (AMD EPYC, Intel Xeon).", "melt, quench and vibrations of the glass with PET-MAD, on its energy's gradient, 6 runs (96 atoms): 2,501 to 3,493 s each on 4 vCPUs (AMD EPYC).", "r²SCAN relaxation of the glass in our DFT code, 6 runs (96 atoms): 275 to 470 s each on 16 vCPUs (AMD EPYC, Intel Xeon).", "levels of the glass in our DFT code, once with HSE06 and twice with dielectric-dependent PBE0, 6 runs (96 atoms): 262 to 711 s each on 16 vCPUs (AMD EPYC, Intel Xeon)."]}